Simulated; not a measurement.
{"material": "amorphous SiO₂/largely crystalline HfO₂ with an oxide layer of 75% Nb and 25% Al", "family": "dipole layers between amorphous silica and largely crystalline hafnia", "design": {"dopant": "Nb", "codopant": "Al", "share": 25}, "added_cations_1e14_per_cm2": {"Al": 1.81, "Nb": 5.44}, "method": "Learned potentials made this structure. NEP89 quenched the two films, and PET-MAD relaxed them, and then, with every mass set to 25 u, melted the middle of the stack at 5000 K, held it at 3200 K for 4.5 ps, cooled it to 1400 K in 9 ps and then to 100 K, and relaxed it. r²SCAN at 500 eV (PAW, Γ point, dipole correction) then relaxed it for up to 12 steps, towards 0.12 eV/Å. Atoms tagged 0 stayed where the potentials put them, and those tagged 2 moved as one body. The undoped stacks' and crystalline oxides' values were calculated beforehand in the DFT code, with the same PAW files. A threshold shift is the vacuum step of a blank, which is the same stack with a layer of HfO₂, less this stack's.", "check_against_measurements": "This method missed its check: for six elements, differences between mean shifts were 0.32 V off, where 0.25 was allowed and predicting no change gives 0.44. That supports a large change's direction, and not its size. The other quantities are unchecked. Measured with Al alone, in other stacks: +40 mV for each 10¹⁴/cm² (Suarez-Segovia et al., IEEE Electron Device Letters), and +0.12 V for 0.56 nm of its oxide (Zheng et al., IEEE Transactions on Electron Devices, 2022). No measured shift was compared for Nb.", "limits": "There is no silicon channel, gate metal or fixed charge, and the layer was put at the interface by hand. The potentials have no explicit long-range electrostatics. PET-MAD's energies favour large dipoles more than r²SCAN's do, so it probably exaggerates differences between layers. The slab's free faces can set its gap. The melt's height is fixed by an assumed volume for each oxide, which the added thickness mostly repeats.", "note": "This is one small glass. Its step scatters from glass to glass by 0.6 to 1.2 V, depending on the layer, so only the mean of many is a prediction. A state's shares are as the DFT code divides it among the atoms, and another division would give other shares.", "zero_of_the_shifts": "The blank only adds HfO₂ to HfO₂, which should shift nothing, yet its vacuum step lies 0.26 ± 0.05 V from that of the stack with no layer, for an unknown cause. So the zero of these shifts is unsure by about that much, and those from the blank were mostly more negative than the measured ones. This layer's mean shift is negative from the blank and positive from the stack with no layer, so the calculation doesn't show which way it moves a threshold.", "threshold_shift_of_all_cells_V": {"mean": -0.023, "standard_error": 0.067, "cells": 127, "mean_from_the_stack_with_no_layer": 0.238}, "r2SCAN": {"vacuum_step_hafnia_less_silica_eV": -1.946, "slab_gap_eV": 3.134, "highest_filled_state_shares": {"Si": 0.0, "O": 0.95, "Hf": 0.02, "Nb": 0.03, "Al": 0.0}, "lowest_empty_state_shares": {"Si": 0.0, "O": 0.3, "Hf": 0.03, "Nb": 0.66, "Al": 0.0}, "threshold_shift_V": 0.55, "largest_force_left_eV_per_angstrom": 0.063, "dopants": {"Al": {"effective_coordination_number": 4.23, "oxygen_bond_angstrom": 1.811, "share_of_its_oxygens_on_Si": 0.0, "share_of_its_oxygens_on_Hf": 0.56}, "Nb": {"effective_coordination_number": 4.58, "oxygen_bond_angstrom": 1.92, "share_of_its_oxygens_on_Si": 0.08, "share_of_its_oxygens_on_Hf": 0.52}}, "Si_O_Si_bridges": 47, "oxygens_on_one_Si": 2, "O_O_bonds": 0}, "structure_from_the_learned_potentials": {"cell_angstrom": [10.5, 10.5, 29.0], "elements": "Si O O Si O O O O O O O O O O Si O O O O Si O Si O Si O O O Si O O Si O Si Si O O O O O Si O O Si Si Si Si Si O O O O O O Si Si O O O Si Si Si Si O O O O O O Si Si O O O O Hf O O Hf Hf O O Hf O O O O O Hf Hf O O Hf Hf O O Hf O O O O O Hf O O O Hf Hf Hf O O Hf O O O Hf O O O O O O O O Hf O Hf Hf Hf Hf O O O O O O O O Hf Hf Hf Hf O O O Nb Nb O O Nb O O O O O Nb O O Nb Al O O Nb O O O O O O Al O", "tags": "10011111001101001000000010101101100110010001010000011001001111001111100122122122222111111222112121112121222112121222112211221121211122121222111111111111111111111111111111", "positions_angstrom": [[5.391, 5.096, 9.711], [6.033, 1.217, 6.065], [3.886, 8.082, 8.381], [1.364, 2.919, 12.31], [6.117, 1.08, 18.321], [0.053, 6.809, 11.472], [10.321, 0.353, 9.511], [6.893, 4.648, 10.075], [4.447, 2.524, 7.792], [1.002, 2.716, 5.029], [2.993, 2.885, 12.343], [7.629, 2.15, 10.95], [8.086, 0.843, 7.751], [1.392, 7.881, 9.446], [3.244, 1.565, 8.322], [6.092, 9.52, 7.598], [1.097, 4.365, 11.643], [9.304, 9.105, 7.8], [6.905, 5.936, 5.794], [1.547, 9.244, 5.632], [5.449, 5.414, 8.044], [9.769, 4.477, 8.261], [0.288, 3.91, 7.161], [2.596, 6.413, 5.755], [6.695, 10.364, 12.171], [10.462, 9.365, 5.353], [7.948, 10.146, 9.988], [6.982, 0.121, 6.768], [3.603, 1.196, 18.001], [4.54, 3.833, 10.355], [2.14, 1.703, 5.643], [9.04, 4.474, 11.407], [4.2, 7.273, 11.825], [4.805, 9.402, 8.569], [7.857, 9.764, 5.699], [8.918, 3.332, 9.03], [2.604, 7.27, 11.627], [8.753, 5.523, 7.571], [1.642, 5.239, 5.157], [3.834, 2.506, 11.006], [5.622, 3.816, 5.893], [9.032, 7.354, 5.736], [8.516, 5.862, 6.007], [7.875, 0.573, 11.338], [4.952, 2.414, 6.241], [0.155, 0.279, 11.123], [9.152, 8.893, 6.165], [4.192, 6.049, 5.736], [2.104, 0.169, 5.091], [2.278, 7.878, 5.05], [9.487, 4.816, 5.146], [2.859, 2.01, 9.795], [0.918, 9.388, 11.496], [5.515, 5.344, 6.408], [2.284, 7.912, 8.133], [5.352, 9.558, 10.031], [2.138, 6.531, 7.31], [2.01, 1.713, 7.279], [8.957, 10.378, 8.75], [1.225, 7.861, 11.045], [10.417, 5.251, 11.008], [8.077, 3.606, 10.405], [3.814, 0.082, 8.159], [1.738, 9.137, 7.236], [0.098, 5.264, 9.401], [9.312, 0.37, 12.039], [4.931, 6.435, 10.6], [4.623, 1.142, 11.426], [5.243, 10.144, 11.518], [0.465, 4.179, 5.571], [3.65, 2.209, 5.294], [4.514, 6.583, 13.272], [7.362, 10.051, 23.905], [2.114, 3.04, 23.922], [7.389, 8.47, 19.731], [2.114, 10.044, 23.91], [4.557, 6.537, 23.971], [2.335, 8.372, 19.833], [5.986, 3.04, 22.431], [9.801, 3.044, 23.968], [7.361, 3.047, 23.898], [0.741, 10.045, 22.439], [9.803, 6.547, 23.962], [9.518, 4.691, 17.056], [8.365, 9.273, 18.042], [6.25, 10.048, 20.38], [3.024, 8.884, 17.678], [5.135, 2.79, 17.529], [7.614, 5.005, 19.852], [2.114, 6.547, 23.921], [4.558, 3.035, 23.966], [0.743, 3.046, 22.448], [2.756, 4.55, 19.93], [8.657, 4.884, 14.593], [10.127, 4.795, 22.153], [4.892, 10.063, 17.37], [2.15, 8.292, 21.959], [0.998, 10.106, 20.354], [1.171, 1.12, 18.313], [0.477, 2.816, 13.651], [7.398, 8.294, 21.954], [10.448, 6.272, 18.613], [10.125, 8.296, 22.147], [9.492, 4.489, 19.521], [2.153, 4.797, 21.966], [8.656, 8.295, 23.536], [3.406, 1.287, 23.544], [7.404, 1.168, 19.855], [3.5, 6.654, 19.628], [7.4, 4.802, 21.95], [2.567, 1.158, 19.935], [4.557, 10.037, 23.969], [8.513, 7.251, 16.2], [9.803, 10.045, 23.962], [8.653, 1.295, 23.533], [7.397, 1.296, 21.947], [6.893, 5.481, 17.992], [6.219, 6.569, 20.245], [10.126, 1.298, 22.149], [4.87, 1.288, 22.147], [3.545, 9.926, 19.997], [3.31, 3.298, 16.43], [4.875, 4.791, 22.156], [3.406, 8.287, 23.544], [1.077, 3.005, 20.212], [5.051, 6.432, 18.36], [8.653, 4.795, 23.536], [10.081, 10.167, 18.808], [5.988, 10.041, 22.436], [0.661, 2.64, 16.531], [6.769, 3.132, 20.088], [3.643, 2.812, 20.212], [2.15, 1.3, 21.959], [4.874, 8.289, 22.153], [0.624, 8.353, 18.604], [7.363, 6.546, 23.915], [8.776, 10.028, 20.292], [0.744, 6.546, 22.444], [5.992, 6.541, 22.441], [3.409, 4.788, 23.549], [10.439, 3.071, 18.456], [8.736, 6.893, 19.486], [5.815, 8.381, 18.254], [4.464, 4.486, 18.582], [7.754, 5.562, 16.128], [1.576, 8.49, 16.466], [6.849, 2.035, 13.701], [1.582, 4.612, 18.226], [10.132, 3.748, 15.094], [1.213, 4.788, 15.244], [1.153, 6.707, 16.89], [10.394, 9.432, 16.381], [2.3, 0.109, 15.687], [5.224, 1.126, 16.051], [4.422, 7.217, 15.062], [4.546, 8.849, 12.212], [5.02, 8.816, 15.669], [7.143, 1.587, 15.323], [2.32, 4.998, 16.576], [9.096, 1.598, 18.731], [0.973, 1.601, 11.469], [2.259, 1.624, 16.624], [2.546, 7.894, 14.975], [3.766, 6.14, 16.598], [7.676, 10.222, 15.492], [8.926, 2.33, 15.557], [6.613, 3.376, 16.402], [1.043, 6.417, 20.278], [8.623, 9.04, 16.311], [6.101, 6.213, 15.495]]}, "structure_after_r2SCAN": {"cell_angstrom": [10.5, 10.5, 29.0], "elements": "Si O O Si O O O O O O O O O O Si O O O O Si O Si O Si O O O Si O O Si O Si Si O O O O O Si O O Si Si Si Si Si O O O O O O Si Si O O O Si Si Si Si O O O O O O Si Si O O O O Hf O O Hf Hf O O Hf O O O O O Hf Hf O O Hf Hf O O Hf O O O O O Hf O O O Hf Hf Hf O O Hf O O O Hf O O O O O O O O Hf O Hf Hf Hf Hf O O O O O O O O Hf Hf Hf Hf O O O Nb Nb O O Nb O O O O O Nb O O Nb Al O O Nb O O O O O O Al O", "tags": "10011111001101001000000010101101100110010001010000011001001111001111100122122122222111111222112121112121222112121222112211221121211122121222111111111111111111111111111111", "positions_angstrom": [[5.43, 5.122, 9.708], [6.033, 1.217, 6.065], [3.886, 8.082, 8.381], [1.486, 2.852, 12.303], [6.698, 1.071, 18.473], [0.164, 6.723, 11.529], [10.35, 0.323, 9.537], [6.928, 4.669, 10.085], [4.447, 2.524, 7.792], [1.002, 2.716, 5.029], [3.107, 2.882, 12.317], [7.651, 2.169, 10.989], [8.086, 0.843, 7.751], [1.478, 7.838, 9.503], [3.244, 1.565, 8.322], [6.092, 9.52, 7.598], [1.127, 4.236, 11.566], [9.304, 9.105, 7.8], [6.905, 5.936, 5.794], [1.547, 9.244, 5.632], [5.449, 5.414, 8.044], [9.769, 4.477, 8.261], [0.288, 3.91, 7.161], [2.596, 6.413, 5.755], [6.73, 10.368, 12.181], [10.462, 9.365, 5.353], [7.967, 10.182, 10.0], [6.982, 0.121, 6.768], [4.17, 1.136, 18.156], [4.581, 3.846, 10.314], [2.14, 1.703, 5.643], [9.073, 4.464, 11.42], [4.303, 7.284, 11.894], [4.805, 9.402, 8.569], [7.857, 9.764, 5.699], [8.928, 3.327, 9.038], [2.694, 7.237, 11.747], [8.753, 5.523, 7.571], [1.642, 5.239, 5.157], [3.904, 2.514, 10.957], [5.622, 3.816, 5.893], [9.032, 7.354, 5.736], [8.516, 5.862, 6.007], [7.914, 0.594, 11.364], [4.952, 2.414, 6.241], [0.201, 0.216, 11.148], [9.152, 8.893, 6.165], [4.192, 6.049, 5.736], [2.104, 0.169, 5.091], [2.278, 7.878, 5.05], [9.487, 4.816, 5.146], [2.869, 2.02, 9.796], [0.941, 9.316, 11.533], [5.515, 5.344, 6.408], [2.284, 7.912, 8.133], [5.377, 9.53, 10.027], [2.138, 6.531, 7.31], [2.01, 1.713, 7.279], [8.972, 10.384, 8.755], [1.317, 7.795, 11.103], [10.466, 5.194, 11.007], [8.1, 3.615, 10.417], [3.814, 0.082, 8.159], [1.738, 9.137, 7.236], [0.101, 5.263, 9.4], [9.353, 0.349, 12.046], [4.981, 6.445, 10.631], [4.709, 1.158, 11.361], [5.291, 10.148, 11.499], [0.465, 4.179, 5.571], [3.65, 2.209, 5.294], [4.815, 6.634, 13.322], [8.017, 10.042, 24.084], [2.769, 3.031, 24.101], [7.976, 8.445, 19.904], [2.769, 10.035, 24.089], [5.212, 6.528, 24.15], [2.956, 8.37, 19.989], [6.641, 3.031, 22.61], [10.456, 3.035, 24.147], [8.016, 3.038, 24.078], [1.396, 10.036, 22.618], [10.458, 6.538, 24.141], [10.051, 4.667, 17.227], [8.991, 9.234, 18.243], [6.862, 10.036, 20.555], [3.621, 8.85, 17.858], [5.658, 2.767, 17.706], [8.2, 4.999, 20.022], [2.769, 6.538, 24.1], [5.212, 3.026, 24.145], [1.398, 3.037, 22.626], [3.356, 4.55, 20.087], [9.167, 4.844, 14.77], [10.782, 4.786, 22.332], [5.475, 10.028, 17.491], [2.805, 8.283, 22.138], [1.619, 10.088, 20.534], [1.756, 1.126, 18.508], [0.767, 2.825, 13.74], [8.053, 8.285, 22.133], [11.033, 6.254, 18.803], [10.78, 8.287, 22.326], [10.082, 4.479, 19.7], [2.808, 4.788, 22.145], [9.311, 8.286, 23.715], [4.061, 1.278, 23.723], [7.981, 1.163, 20.019], [4.107, 6.646, 19.782], [8.055, 4.793, 22.129], [3.183, 1.146, 20.106], [5.212, 10.028, 24.148], [9.015, 7.225, 16.368], [10.458, 10.036, 24.141], [9.308, 1.286, 23.712], [8.052, 1.286, 22.126], [7.464, 5.47, 18.16], [6.827, 6.567, 20.417], [10.78, 1.289, 22.328], [5.525, 1.279, 22.326], [4.159, 9.917, 20.183], [3.84, 3.275, 16.628], [5.53, 4.782, 22.335], [4.061, 8.278, 23.723], [1.69, 2.999, 20.401], [5.617, 6.432, 18.472], [9.308, 4.786, 23.715], [10.669, 10.165, 19.036], [6.643, 10.032, 22.615], [1.197, 2.582, 16.702], [7.362, 3.12, 20.296], [4.26, 2.802, 20.323], [2.805, 1.29, 22.138], [5.529, 8.28, 22.332], [1.228, 8.36, 18.758], [8.018, 6.537, 24.094], [9.378, 10.014, 20.494], [1.399, 6.536, 22.623], [6.647, 6.532, 22.62], [4.064, 4.779, 23.728], [11.025, 3.059, 18.644], [9.332, 6.876, 19.68], [6.42, 8.368, 18.402], [5.051, 4.499, 18.739], [8.28, 5.532, 16.29], [2.135, 8.468, 16.645], [7.432, 1.864, 13.84], [2.152, 4.586, 18.403], [10.636, 3.705, 15.291], [1.739, 4.704, 15.402], [1.727, 6.651, 17.084], [10.947, 9.34, 16.474], [2.84, 0.054, 15.892], [5.741, 1.109, 16.202], [4.949, 7.167, 15.153], [4.579, 8.884, 12.229], [5.527, 8.76, 15.79], [7.67, 1.546, 15.501], [2.825, 5.017, 16.735], [9.69, 1.588, 18.944], [1.077, 1.486, 11.56], [2.813, 1.591, 16.8], [3.064, 7.847, 15.159], [4.312, 6.11, 16.728], [8.147, 10.179, 15.785], [9.429, 2.289, 15.809], [7.106, 3.357, 16.549], [1.662, 6.408, 20.445], [9.175, 8.998, 16.506], [6.618, 6.184, 15.616]]}, "run_times": ["melt and quench of 2 cells with the learned potential PET-MAD, 64 runs (170 atoms): 2,141 to 6,332 s each on 4 vCPUs (AMD EPYC, Intel Xeon).", "r²SCAN relaxation, 128 runs (170 atoms): 119 to 1,205 s each on 16 vCPUs (AMD EPYC, Intel Xeon).", "HSE06 single point, 4 runs (170 atoms): 407 to 812 s each on 16 vCPUs (AMD EPYC)."]}